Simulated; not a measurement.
{"formula": "Ca2MnPt2", "space_group": "Immm", "property": "altermagnetism and spin splitting", "method": {"name": "r²SCAN", "program": "dft", "known_error": "Its classing of a given order agreed with a second analysis for all 137 antiferromagnets in our tests, so it is as sure as the calculated order and structure."}, "notes": ["The values leave out spin–orbit coupling.", "The remaining notes are on the crystal's structure and ground state.", "r²SCAN can give a metal moments that are too large, or that the real one lacks, and can choose the wrong order."], "caution": "The crystal's structure or ground state is in some doubt; see the notes after the results.", "values": {"is_altermagnet": false, "largest_spin_moment_within_a_sphere_μB": 4.08}, "structure": {"cell": {"a": 4.281, "b": 5.681, "c": 8.827}, "sites": [["Ca", "4i", 0, 0, 0.2997], ["Mn", "2b", 0, 0.5, 0.5], ["Pt", "4g", 0, 0.2622, 0]], "relaxed_in": "r²SCAN", "starting_structure": "a calculated one, made by putting other elements into a structure from the Materials Project or the Crystallography Open Database and relaxing it with the learned potential PET-OMat"}, "ground_state": {"method": "r²SCAN", "program": "dft", "energy_above_hull_meV_per_atom": 0, "magnetic_order": "antiferromagnetic"}, "notes_on_the_results": {"notes": ["In the calculated order, spins are opposed in all of the Mn–Mn pairs at 4.28 Å and in half at 5.67 Å. The real crystal's pattern can be another.", "It isn't an altermagnet, since a translation takes one spin's atoms to the other's, which makes the two spins' bands the same at every k-point. None of the orders that were searched is one.", "The remaining notes are on the crystal's structure and ground state.", "In its magnetic order, a distortion shifts atoms by up to 0.01 Å, which is averaged out in the structure that is given."]}}